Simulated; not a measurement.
{"formula": "Zr3Rh5Si2", "space_group": "P4/mbm", "property": "electric field gradients and quadrupole couplings", "method": {"name": "r²SCAN", "program": "dft", "known_error": "In our tests on 74 crystals, 83 quadrupole couplings of various elements lay typically 10% from the measured ones, and within 25% four times in five, though small ones can be far off."}, "notes": ["The gradients are for atoms at rest. Vzz is the tensor's principal value of largest size. A coupling is the size of eQVzz/h, for the isotope's tabulated quadrupole moment Q (Stone, IAEA, INDC(NDS)-0833, 2021). A site's number counts its element's sites in the structure's order."], "caution": "Some of these results are doubtful; see the notes after them.", "values": {"sites": {"Zr1": {"Vzz_1e21_V_per_m2": -5.39, "asymmetry": 0.0, "Vzz_axis": "along c", "isotope": "91Zr", "quadrupole_coupling_size_MHz": 22.9, "highest_NQR_line_MHz": 6.88}, "Zr2": {"Vzz_1e21_V_per_m2": 4.15, "asymmetry": 0.59, "Vzz_axis": "at right angles to c", "isotope": "91Zr", "quadrupole_coupling_size_MHz": 17.7, "highest_NQR_line_MHz": 5.0}, "Rh1": {"Vzz_1e21_V_per_m2": -1.02, "asymmetry": 0.09}, "Rh2": {"Vzz_1e21_V_per_m2": -3.35, "asymmetry": 0.78}, "Si": {"Vzz_1e21_V_per_m2": -1.76, "asymmetry": 0.2}}}, "structure": {"cell": {"a": 9.355, "c": 3.636}, "sites": [["Zr", "2a", 0, 0, 0], ["Zr", "4g", 0.173, 0.673, 0], ["Rh", "2c", 0, 0.5, 0.5], ["Rh", "8j", 0.0697, 0.2129, 0.5], ["Si", "4g", 0.376, 0.876, 0]], "relaxed_in": "r²SCAN", "starting_structure": "a calculated one from the Alexandria database"}, "ground_state": {"method": "r²SCAN", "program": "dft", "energy_above_hull_meV_per_atom": 79, "magnetic_order": "none"}, "notes_on_the_results": {"notes": ["At Rh1, Rh2 and Si, a coarser mesh of k-points may change the gradient by up to a quarter, or by 0.04 × 10²¹ V/m² where it is small."]}, "run_times": {"this_property": ["r²SCAN single point with electric field gradients, 2 runs (20 atoms): 18 s (288 k-points) and 34 s (576 k-points) on 16 vCPUs (Intel Xeon)."]}}